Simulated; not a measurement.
{"formula": "RhGaSn3", "space_group": "C2/m", "property": "electric field gradients and quadrupole couplings", "method": {"name": "r²SCAN", "program": "dft", "known_error": "In our tests on 74 crystals, 83 quadrupole couplings of various elements lay typically 10% from the measured ones, and within 25% four times in five, though small ones can be far off."}, "notes": ["The gradients are for atoms at rest. Vzz is the tensor's principal value of largest size. A coupling is the size of eQVzz/h, for the isotope's tabulated quadrupole moment Q (Stone, IAEA, INDC(NDS)-0833, 2021). A site's number counts its element's sites in the structure's order.", "Spin–orbit coupling is left out, which can move the gradients at and beside Sn. In our tests it moved some heavy elements' by next to nothing, and Bi's in Bi₂Se₃ by over half.", "The remaining notes are on the crystal's structure and ground state.", "r²SCAN puts grey tin, the reference for Sn, about 0.1 eV per atom too far below white tin, the metal (against the real difference in Mehl et al., arXiv:2010.07168). So a metal's formation energy can be about 0.1 eV too high for each Sn atom, as our fit to measured intermetallics also finds, with a wide scatter. That changes its energy above the hull only where elemental Sn is a competing phase."], "caution": "Some of these results are doubtful; see the notes after them.", "structure": {"cell": {"a": 10.201, "b": 8.471, "c": 6.477, "beta": 127.51}, "sites": [["Rh", "4i", 0.244, 0, 0.12], ["Ga", "4i", 0.0562, 0, 0.2526], ["Sn", "4i", 0.4295, 0, 0.6658], ["Sn", "8j", 0.2041, 0.1923, 0.7364]], "relaxed_in": "r²SCAN", "starting_structure": "a calculated one from the Alexandria database"}, "values": {"sites": {"Rh": {"Vzz_1e21_V_per_m2": 0.91, "asymmetry": 0.7}, "Ga": {"Vzz_1e21_V_per_m2": 11.1, "asymmetry": 0.52, "Vzz_axis": "along b", "isotope": "69Ga", "quadrupole_coupling_size_MHz": 46.0, "highest_NQR_line_MHz": 24.0}, "Sn1": {"Vzz_1e21_V_per_m2": 10.1, "asymmetry": 0.54}, "Sn2": {"Vzz_1e21_V_per_m2": 12.2, "asymmetry": 0.52}}}, "ground_state": {"method": "r²SCAN", "program": "dft", "energy_above_hull_meV_per_atom": 122, "magnetic_order": "none"}, "notes_on_the_results": {"notes": ["By Löwdin's projections, Ga's p orbital along the axis of Vzz holds 0.52 electrons, and the two across it 0.70 each on average. These counts move charge from anions to cations, so they compare only between sites with like neighbours, and to about 0.03 electron. In our tests an imbalance of under 0.2 electron followed the gradient poorly.", "At Rh, Sn1 and Sn2, a coarser mesh of k-points may change the gradient by up to a quarter, or by 0.04 × 10²¹ V/m² where it is small."]}, "run_times": {"this_property": ["r²SCAN single point with electric field gradients, 2 runs (10 atoms): 14 s (840 k-points) and 70 s (1,872 k-points) on 16 vCPUs.", "r²SCAN single point (10 atoms, 384 k-points): 10 s on 16 vCPUs (AMD EPYC).", "Together these used 25 vCPU-minutes."]}}